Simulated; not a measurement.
{"formula": "AgCuHgGeTe4", "space_group": "I-4", "property": "surface energy and work function", "of": {"face": "(0 0 1)", "terminations": ["half a plane of Te, with AgCu at 1.42 Å beneath it as cut", "half a plane of Te, with HgGe at 1.60 Å beneath it as cut"]}, "method": {"name": "r²SCAN+rVV10 on a slab", "program": "dft", "known_error": "In our r²SCAN tests, work functions were 0.2 eV too low on average and up to 0.7 (37 faces of 16 crystals), and five elements' mean surface energies within 21% of measurement; compounds' are untested."}, "notes": ["The surface stress is rough: in our test on one face of a metal, it went from 0.8 to 1.9 N/m with the mesh and the thickness.", "The cut leaves half of one plane on each side, and a face that ends in a whole plane can have very different values.", "The cut breaks 2.5 Ag–Te (2.74 Å), 2.5 Cu–Te (2.54 Å), 2.5 Ge–Te (2.63 Å) and 2.5 Hg–Te (2.85 Å) bonds per nm², for the two new faces together.", "The slab's two sides differ, so its energy and stress are their means, and any pair of numbers is in the order of the terminations.", "The slab is bare and stoichiometric. A learned potential (PET-OMat) chose its cut and starting positions, from which r²SCAN+rVV10 relaxed it, with its middle held. A reconstruction may have been missed, and no other thickness was tried.", "The values leave out spin–orbit coupling.", "The remaining notes are on the crystal's structure and ground state.", "r²SCAN+rVV10 puts Cu's and Ag's filled d levels too high, so such a compound's gap is typically 0.6 to 1.1 eV too narrow, and can close."], "caution": "Some of these results are doubtful; see the notes after them.", "values": {"mean_surface_energy_J_per_m2": 0.55, "work_function_eV": [5.13, 4.83], "mean_tensile_surface_stress_averaged_over_directions_N_per_m": 0.2, "outer_atoms_move_out_from_slab_middle_A": [{"Te": 0.25}, {"Te": 0.1}]}, "structure": {"cell": {"a": 6.292, "c": 12.058}, "sites": [["Ag", "2a", 0, 0, 0], ["Cu", "2b", 0, 0, 0.5], ["Hg", "2c", 0, 0.5, 0.25], ["Ge", "2d", 0, 0.5, 0.75], ["Te", "8g", 0.2211, 0.2521, 0.6177]], "relaxed_in": "r²SCAN+rVV10", "starting_structure": "a calculated one from the Open Quantum Materials Database", "slab": {"atoms": 48, "thickness_A": 18.1, "surface_cell": {"a": 6.29, "b": 12.58, "gamma": 90.0}}}, "ground_state": {"method": "r²SCAN+rVV10", "program": "dft", "energy_above_hull_meV_per_atom": 8, "magnetic_order": "none"}, "notes_on_the_results": {"notes": ["Relaxing forms new Cu–Ge bonds of 2.70 Å.", "It moves Ge atoms by up to 2.0 Å, so the values are of a face that has rearranged, and may no longer end as it was cut.", "The slab has a gap of 0.12 eV, at whose middle the Fermi level is taken.", "Another cut of this face gives 0.64 J/m², as the mean of its two sides.", "Another cut of this face gives 0.52 J/m², as the mean of its two sides."]}, "run_times": {"this_property": ["The learned potential PET-OMat, first guess at the structure, which DFT may not use (8 atoms): 9 s on 4 vCPUs (AMD EPYC).", "The learned potential PET-OMat, screening and relaxations of candidate slabs, 3 runs (at most 112 atoms): from 64 s (1 face) to 5.7 min (14 faces) on 16 vCPUs, summing to 8.6 min.", "r²SCAN+rVV10 relaxation in a fixed cell, 7 runs (cell with vacuum): from 86 s (24 atoms, 25 k-points, 5 steps) to 9.6 min (48 atoms, 18 k-points, 19 steps) on 16 vCPUs, summing to 32 min.", "r²SCAN+rVV10 single point, 11 runs: from 59 s (8 atoms, 891 k-points) to 3.8 min (48 atoms, 45 k-points, cell with vacuum) on 16 vCPUs, summing to 24 min.", "r²SCAN+rVV10 single point (8 atoms, 864 k-points): 2.7 min on 4 vCPUs (AMD EPYC 9R45).", "r²SCAN+rVV10 single point with band energies, 4 runs (cell with vacuum): from 2.6 min (24 atoms, 72 k-points, bands at 20 k-points) to 5.4 min (48 atoms, 40 k-points, bands at 17 k-points) on 16 vCPUs (AMD EPYC), summing to 18 min.", "Together these used 22 vCPU-hours.", "These runs were for 7 cuts of its faces together."]}}